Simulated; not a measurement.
{"formula": "KCu4AsS4", "space_group": "P2_1", "property": "relaxed structure and ground state", "method": {"name": "AM05", "program": "VASP 6.6.1", "in_general": "The crystal is relaxed with density functional theory in VASP, a plane-wave PAW code, using AM05, a GGA functional, with spin. DFT starts from a learned potential's guess (PET-MAD or PET-OMat) where that lies near the starting structure, and from the starting structure too where the guess goes far. A few collinear magnetic orders are tried wherever a moment survives, and the relaxation keeps the starting symmetry unless such an order lowers it. All this is at 0 K, for perfectly ordered crystals, without zero-point energy, spin–orbit coupling, a Hubbard U or long-range dispersion forces. VASP gives the energies, forces and stresses, and our own optimiser moves the atoms and the cell, with the stress corrected for the finite cutoff."}, "structure": {"cell": {"a": 6.458, "b": 6.334, "c": 9.483, "beta": 102.57}, "sites": [["K", "2a", 0.1714, 0, 0.1352], ["Cu", "2a", 0.1394, 0.4884, 0.3921], ["Cu", "2a", 0.2058, 0.1379, 0.5522], ["Cu", "2a", 0.4223, 0.1196, 0.8724], ["Cu", "2a", 0.4751, 0.8343, 0.5241], ["As", "2a", 0.3021, 0.6458, 0.7376], ["S", "2a", 0.0353, 0.4393, 0.6023], ["S", "2a", 0.115, 0.9128, 0.8041], ["S", "2a", 0.3534, 0.4464, 0.9442], ["S", "2a", 0.4398, 0.6161, 0.3411]], "relaxed_in": "AM05", "starting_structure": "a measured one from the Crystallography Open Database", "before_relaxation": {"space_group": "P2_1", "cell": {"a": 6.616, "b": 6.387, "c": 9.557, "beta": 103.38}, "sites": [["K", "2a", 0.1787, 0, 0.1367], ["Cu", "2a", 0.1379, 0.4965, 0.3891], ["Cu", "2a", 0.2065, 0.1414, 0.5634], ["Cu", "2a", 0.426, 0.1211, 0.8755], ["Cu", "2a", 0.4773, 0.8515, 0.5144], ["As", "2a", 0.2947, 0.6365, 0.7478], ["S", "2a", 0.035, 0.4436, 0.6034], ["S", "2a", 0.1169, 0.9042, 0.8069], ["S", "2a", 0.3341, 0.4398, 0.9491], ["S", "2a", 0.4385, 0.6191, 0.3415]]}}, "values": {"volume_Å3_per_atom": 18.93, "density_g_per_cm3": 4.36, "band_gap_eV": 1.17, "least_direct_gap_eV": 1.18, "magnetic_order": "none"}, "measured": ["Measured at an unlisted temperature: a = 6.616 Å, b = 6.387 Å, c = 9.557 Å and β = 103.38° (Yao et al., Journal of Solid State Chemistry, 2012; COD 1562758). The relaxed volume is 3.6% smaller. In the measured cell, the relaxed fractional coordinates put every atom within 0.16 Å of its measured place."], "notes_on_the_results": {"notes": ["Relaxed KCu₄AsS₄: space group P2_1, 20 atoms in the primitive cell, 18.93 Å³ per atom, 4.36 g/cm³", "Neighbours: K has 7 S at 3.09 to 3.69 Å, 2 Cu at 3.34 and 3.57 Å and 2 As at 3.48 and 3.64 Å [2 more S at 4.23 to 4.25 Å]. Cu1 has 4 S (2 at 2.25, 1 at 2.26 and 1 at 3.08 Å) and 3 Cu (1 at 2.58, 1 at 2.63 and 1 at 2.67 Å) [CuS₄, with angles of 86 to 132°; 1 more S at 3.66 Å]. Cu2 has 4 S (1 at 2.27, 2 at 2.30 and 1 at 2.95 Å) and 4 Cu (1 at 2.58, 2 at 2.64 and 1 at 2.67 Å). Cu3 has 4 S at 2.25 to 2.38 Å [CuS₄ tetrahedron, angles 102 to 114°]. Cu4 has 2 S at 2.19 Å (161° apart), 3 Cu (1 at 2.63 and 2 at 2.64 Å) and 1 As at 2.79 Å. As has 3 S (1 at 2.25, 1 at 2.29 and 1 at 2.32 Å), 1 Cu at 2.79 Å and 1 K at 3.48 Å. S1 has 4 Cu (3 at 2.26 to 2.30 and 1 at 3.08 Å), 1 As at 2.32 Å and 1 K at 3.09 Å. S2 has 1 As at 2.25 Å, 3 Cu (1 at 2.25, 1 at 2.35 and 1 at 2.95 Å) and 2 K at 3.13 and 3.32 Å. S3 has 2 Cu at 2.25 and 2.29 Å, 1 As at 2.29 Å and 3 K (2 at 3.33 and 1 at 3.69 Å). S4 has 5 Cu at 2.19 to 2.38 Å and 1 K at 3.35 Å.", "DFT ends in this structure both from the starting structure and from a learned potential's guess.", "Elemental S couldn't be calculated in AM05, so there is no formation energy.", "Magnetism: no moments survive from a start with parallel spins.", "Band gap (AM05): 1.17 eV, indirect, from a point near k = (0.15, 0, −0.1) to a point near k = (0.2, 0, −0.17). At their nearest, the two edges' k-points lie 0.06 Å⁻¹ apart. The least direct gap is 1.18 eV, at a point near k = (0.2, 0, −0.17). Here k is in the reciprocal axes of the conventional cell."]}, "run_times": {"this_calculation": ["VASP, AM05 single point, 3 runs (20 atoms): from 44 s (12 k-points, spin-polarised, light settings) to 72 s (60 k-points) on 32 vCPUs, summing to 2.9 min.", "The learned potential PET-OMat, finite-difference Hessian to precondition DFT's relaxation, 2 runs (20 atoms): 11 to 12 s each on 4 vCPUs (AMD EPYC).", "VASP, AM05 relaxation, 2 runs (20 atoms, 12 k-points, 7 steps): 2.9 to 3.0 min each on 32 vCPUs (AMD EPYC).", "VASP, AM05 single point with band energies (20 atoms, 24 k-points, bands at 108 k-points): 5.3 min on 32 vCPUs (AMD EPYC).", "Together these used 7.6 vCPU-hours."]}}